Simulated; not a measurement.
{"formula": "La3Pt2Sn7", "space_group": "Cmmm", "property": "orbital make-up of the electronic states", "method": {"name": "r²SCAN, with Löwdin's projections of the states", "program": "our DFT code", "known_error": "In our tests on 61 crystals, our DFT code and VASP agreed within 0.05 eV on a centre and 1 point on a share nine times in ten, but another choice of orbitals often changes a share by 10 to 60% of itself, and typically moves a centre by 0.1 eV, or by 0.3 for an early metal's d and 0.7 for a metal's p."}, "notes": ["Our DFT code projects the states on free atoms' orbitals, made orthogonal by Löwdin's method, and our own script averages over energy, so counts and shares are approximate.", "A shell's centre is the mean energy of the middle 80% of its filled states, over all its element's atoms, and its marks are the means around their 10% and 90% points. Its count includes its share of the bonds, so a formally empty shell has one too.", "Energies are from the Fermi level, and states are counted down to −12 eV, or −17 for La 5d, Sn 5s and Sn 5p. A shell may have gaps between its marks, so its centre is a mean and needn't be a level. Weight in a distant band can pull a mark far out, and the centre too.", "Densities of states are of both spins, and are converged to about 5%, except beside narrow peaks and in dips. Those at the Fermi level are averaged over about 0.1 eV, so beside a steep edge they take in its tail.", "The rest of the states lies in shells that aren't named, such as most elements' outer s, or in no orbital, as between the atoms. Most metals' empty p shells aren't projected on, so their neighbours' counts and shares take in part of that weight.", "The d shell of La is wide enough to take in part of the neighbours' states, so its weight in the filled states and at the Fermi level can be too high.", "The f shell of La is empty in the free atom, so its count is mixed in from other states, and its weight in the filled states and at the Fermi level depends much on the projection.", "These states are calculated without spin–orbit coupling, which would split Pt 5d and Sn 5p.", "The remaining notes are on the crystal's structure and ground state.", "r²SCAN puts grey tin, the reference for Sn, about 0.1 eV per atom too far below white tin, the metal (against the real difference in Mehl et al., arXiv:2010.07168). So a metal's formation energy can be about 0.1 eV too high for each Sn atom, as our fit to measured intermetallics also finds, with a wide scatter. That changes its energy above the hull only where elemental Sn is a competing phase."], "values": {"filled_shells": {"La 5d": {"electrons_per_atom": 2.2, "centre_eV": -2.46, "lower_mark_eV": -7.4, "upper_mark_eV": -0.4}, "La 4f": {"electrons_per_atom": 0.2, "centre_eV": -1.38, "lower_mark_eV": -4.8, "upper_mark_eV": -0.2}, "Pt 5d": {"electrons_per_atom": 9.0, "centre_eV": -3.93, "lower_mark_eV": -5.4, "upper_mark_eV": -2.1}, "Sn 5s": {"electrons_per_atom": 1.4, "centre_eV": -7.51, "lower_mark_eV": -9.7, "upper_mark_eV": -2.6}, "Sn 5p": {"electrons_per_atom": 2.6, "centre_eV": -2.99, "lower_mark_eV": -6.9, "upper_mark_eV": -0.7}}, "states_at_the_fermi_level_per_eV_per_atom": 0.32, "mean_states_per_eV_per_atom_in_ranges_from_the_fermi_level": {"−1.5 to 0 eV": 0.5, "−0.3 to 0 eV": 0.4, "0 to 0.3 eV": 0.29, "0 to 1.5 eV": 0.6}, "shares_at_the_fermi_level_percent": {"Sn 5p": 39, "La 5d": 31, "Sn 5s": 9, "Pt 5d": 8, "La 4f": 7, "the rest": 5}, "states_at_the_fermi_level_per_eV_per_atom_of_its_element": {"La 5d": 0.41, "La 4f": 0.096, "Pt 5d": 0.16, "Sn 5s": 0.048, "Sn 5p": 0.22}}, "structure": {"cell": {"a": 4.72, "b": 28.293, "c": 4.692}, "sites": [["La", "2a", 0, 0, 0], ["La", "4j", 0, 0.3177, 0.5], ["Pt", "4i", 0, 0.1304, 0], ["Sn", "2c", 0.5, 0, 0.5], ["Sn", "4i", 0, 0.2222, 0], ["Sn", "4i", 0, 0.4139, 0], ["Sn", "4j", 0, 0.0859, 0.5]], "relaxed_in": "r²SCAN", "starting_structure": "a guess, made by putting other elements into another crystal's structure, and relaxing or resizing it with learned potentials"}, "ground_state": {"method": "r²SCAN", "program": "our DFT code", "energy_above_hull_meV_per_atom": 19, "magnetic_order": "none"}, "notes_on_the_results": {"notes": ["Within 1.5 eV of the Fermi level the density of states, per eV and atom and averaged over about 0.1 eV, is highest (2.20) at the upper end of that range. Within 1.5 eV of the Fermi level it is lowest (0.27) at +0.10 eV."]}, "run_times": {"this_property": ["Our DFT code, r²SCAN single point with density of states (12 atoms, 8×8×8 k-mesh, 14×14×14 k-mesh for the density of states): 89 s on 16 vCPUs (AMD EPYC)."]}}